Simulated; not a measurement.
{"formula": "CuNbF6", "space_group": "R-3", "property": "Bader charges", "method": {"name": "r²SCAN, with Bader's analysis of the density", "program": "our DFT code", "known_error": "In our tests on over 100 crystals, our DFT code's and VASP's mean charges of an element differed by 0.01 e in the median, and by about 0.3 e at most, in perchlorates, where our DFT code's match a calculation with all the electrons."}, "notes": ["A Bader charge is not an oxidation state: in a salt it's usually smaller, and in an alloy it also counts how the atoms share the space.", "Our own script averages the atoms' charges, and gives any maximum of the density on a bond between two like atoms of a non-metal or metalloid to those atoms.", "The remaining notes are on the crystal's structure and ground state.", "r²SCAN puts Cu's and Ag's filled d levels too high, so such a compound's gap is typically 1 to 2 eV too narrow, and can close."], "structure": {"cell": {"a": 5.155, "c": 14.287}, "sites": [["Cu", "3a", 0, 0, 0], ["Nb", "3b", 0, 0, 0.5], ["F", "18f", 0.0191, 0.3756, 0.245]], "relaxed_in": "r²SCAN", "starting_structure": "a calculated one, made by putting other elements into a structure from the Materials Project or the Crystallography Open Database and relaxing it with the learned potential PET-OMat"}, "values": {"mean_charges_e": {"Cu": 1.04, "Nb": 3.06, "F": -0.68}, "mean_basin_volumes_Å3": {"Cu": 11.0, "Nb": 8.9, "F": 14.9}}, "ground_state": {"method": "r²SCAN", "program": "our DFT code", "energy_above_hull_meV_per_atom": 24, "magnetic_order": "none"}, "run_times": {"this_property": ["Our DFT code, r²SCAN single point with Bader charges (8 atoms, 7×7×7 k-mesh): 13 s on 4 vCPUs (AMD EPYC)."]}}